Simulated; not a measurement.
{"formula": "CuMnAu2O6", "space_group": "C2/c", "property": "orbital make-up of the electronic states", "method": {"name": "r²SCAN+U (U = 3 eV on Cu and 1.7 eV on Mn), with Löwdin's projections of the states", "program": "our DFT code", "known_error": "In our tests on eleven compounds of Cr to Ni, VASP's U, which acts on other orbitals than our DFT code's, gave the d states 1 to 9 points more of the valence edge, in one made the lowest empty state another band's, and moved the d states' centre up by up to 0.4 eV and the anion's p down by up to 0.6 in the five where those were compared, while another choice of orbitals often changes a share by 10 to 60% of itself."}, "notes": ["Our DFT code projects the states on free atoms' orbitals, made orthogonal by Löwdin's method, and our own script averages over energy, so counts and shares are approximate.", "A shell's centre is the mean energy of the middle 80% of its filled states, over all its element's atoms, and its marks are the means around their 10% and 90% points. Its count includes its share of the bonds, so a formally empty shell has one too.", "What a shell has below the lowest energy that is counted, as in the 2s bands of N, O and F, is left out, so its count can be short.", "Energies are from the valence-band top, and states are counted down to −12 eV. A shell may have gaps between its marks, so its centre is a mean and needn't be a level. Weight in a distant band can pull a mark far out, and the centre too.", "The U lowers the filled states of the shell that it acts on and raises the empty ones, so these figures depend on its size.", "The shares of the highest filled and the lowest empty state are means over any states that are degenerate with them. Those within 0.3 eV can differ, since a flatter band nearby can outweigh that state.", "The rest of the states lies in shells that aren't named, such as most elements' outer s, or in no orbital, as between the atoms. Most metals' empty p shells aren't projected on, so their neighbours' counts and shares take in part of that weight.", "These states are calculated without spin–orbit coupling, which would split Au 5d.", "The remaining notes are on the crystal's structure and ground state.", "In our tests on ten oxides and oxychlorides of divalent Cu, the gap in r²SCAN with a U missed measured ones by 0.4 eV on average, and was from 1.0 too narrow to 0.4 too wide.", "r²SCAN+U can choose the wrong magnetic order, or give one to a crystal that really has none.", "Where Cu is beyond divalent, the gap and the moments can be false: r²SCAN with a U gave both to LaCuO₃, whose films are paramagnetic metals (Wang et al., arXiv:2504.07369, 2025)."], "caution": "The crystal's structure or ground state is in some doubt; see the notes after the results.", "structure": {"cell": {"a": 9.844, "b": 9.395, "c": 4.982, "beta": 92.14}, "sites": [["Cu", "4e", 0, 0.0863, 0.25], ["Mn", "4e", 0, 0.5904, 0.25], ["Au", "8f", 0.2531, 0.1544, 0.7581], ["O", "8f", 0.1087, 0.2644, 0.9511], ["O", "8f", 0.1209, 0.0534, 0.5335], ["O", "8f", 0.102, 0.4451, 0.4394]], "relaxed_in": "r²SCAN+U (U = 3 eV on Cu and 1.7 eV on Mn)", "starting_structure": "a calculated one from the Alexandria database"}, "values": {"filled_shells": {"Cu 3d": {"electrons_per_atom": 9.2, "centre_eV": -3.44, "lower_mark_eV": -5.7, "upper_mark_eV": -1.4}, "Mn 3d": {"electrons_per_atom": 4.8, "centre_eV": -4.95, "lower_mark_eV": -7.3, "upper_mark_eV": -2.3}, "Au 5d": {"electrons_per_atom": 8.8, "centre_eV": -4.32, "lower_mark_eV": -7.2, "upper_mark_eV": -1.6}, "O 2p": {"electrons_per_atom": 5.0, "centre_eV": -3.92, "lower_mark_eV": -7.2, "upper_mark_eV": -0.9}}, "shares_within_0.3_eV_of_the_valence_band_top_percent": {"O 2p": 67, "Cu 3d": 14, "Au 5d": 14, "Mn 3d": 2, "the rest": 3}, "shares_within_0.3_eV_of_the_conduction_band_bottom_percent": {"O 2p": 38, "Mn 3d": 36, "Au 5d": 14, "Cu 3d": 2, "the rest": 9}, "shares_of_the_highest_filled_state_percent": {"O 2p": 67, "Au 5d": 15, "Cu 3d": 14, "Mn 3d": 1, "the rest": 3}, "shares_of_the_lowest_empty_state_percent": {"O 2p": 35, "Mn 3d": 34, "Au 5d": 18, "Cu 3d": 3, "the rest": 10}}, "ground_state": {"method": "r²SCAN+U", "program": "our DFT code", "energy_above_hull_meV_per_atom": 133, "magnetic_order": "antiferromagnetic"}, "notes_on_the_results": {"notes": ["The remaining notes are on the crystal's structure and ground state.", "The electrons with a U may settle in several states, and this is the lowest that a search found in this cell.", "The ground state's band edges weren't searched for again with spin–orbit coupling, so its gap with that may be too wide."]}, "run_times": {"this_property": ["Our DFT code, r²SCAN+U single point with density of states (40 atoms, 54 k-points, 396-point k-mesh for the density of states, spin-polarised): 5.5 min on 16 vCPUs (AMD EPYC)."]}}